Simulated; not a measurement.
{"formula": "Ta4Co2N", "space_group": "Fd-3m", "property": "magnetic ground state among collinear orders", "method": {"name": "r²SCAN", "program": "dft", "known_error": "On metals of V to Ni other than oxides and halides in our tests, it told rightly whether a magnet has a net moment or is an antiferromagnet in 82 of 96, made strong magnets' net moments 14% too large on average, and gave moments to 13 of 22 that have no magnetic order. Its competing phases and elements may have used one too. Put on one zero, their energies agreed within 0.13 meV per atom in nine of ten, but about one magnetic run in fifty ended in another state."}, "notes": ["The moments are spins alone, and a site's is that within a sphere whose radius is about 0.4 of its atom's shortest bond.", "A label such as Ta1 counts that element's sites, in the structure's order.", "The values with spin–orbit coupling rest on a further run, with no atom moved and the spins started along c. All the others leave it out.", "Moments that are too large can reverse the polarisation's sign, as they do in iron.", "In our tests r²SCAN made most magnetic metals' net moments too large, a few by over half. A weak moment can be several times too large, and even a large one may not be real."], "caution": "Some of these results are doubtful; see the notes after them.", "structure": {"origin_choice": 2, "cell": {"a": 11.552}, "sites": [["Ta", "16c", 0, 0, 0], ["Ta", "48f", 0.4376, 0.125, 0.125], ["Co", "32e", 0.208, 0.208, 0.208], ["N", "16d", 0.5, 0.5, 0.5]], "relaxed_in": "r²SCAN", "starting_structure": "a calculated one from the Materials Project"}, "values": {"magnetic_order": "ferromagnetic", "kind_of_order_is_decided_in_this_method": true, "net_moment_μB_per_formula_unit": 2.98, "magnetisation_T": 0.36, "site_moments_μB": {"Ta1": -0.05, "Ta2": 0.09, "Co": 1.34}, "spin_polarisation_at_fermi_level_percent": -59, "with_spin_orbit": {"sizes_of_spin_moments_μB": {"Co": 1.33}, "net_spin_moment_μB_per_formula_unit": 2.98}, "without_it_on_the_same_k_points": {"sizes_of_spin_moments_μB": {"Co": 1.34}, "net_spin_moment_μB_per_formula_unit": 3.02}, "list_of_orders": [{"order": "parallel spins", "energy_meV_per_magnetic_atom": 0}, {"order": "spins opposed in half of the Co–Co pairs at 2.71 Å and 1/4 at 4.20 Å", "energy_meV_per_magnetic_atom": 45}, {"order": "spins opposed in none of the Co–Co pairs at 2.71 Å and half at 4.20 Å", "energy_meV_per_magnetic_atom": 72}, {"order": "spins opposed in 2/3 of the Co–Co pairs at 2.71 Å and half at 4.20 Å", "energy_meV_per_magnetic_atom": 74}]}, "ground_state": {"method": "r²SCAN", "program": "dft", "energy_above_hull_meV_per_atom": 0}, "notes_on_the_results": {"notes": ["By their coarse meshes of k-points, the list's energies can be several meV off.", "The polarisation is averaged over about 0.1 eV, and is negative since it favours the minority spin.", "This is the lowest state found from 11 collinear starts. The list's distances and energies, per Co, are from rougher runs with fewer k-points, on the structure relaxed from parallel spins. With the two compared states relaxed and with the full k-points, the best other state lies 35 meV per Co higher. The list leaves out further states, from +84 up."]}}